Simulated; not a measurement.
{"formula": "Cs3K(TeO3)2", "space_group": "P-3m1", "property": "effective masses", "method": {"name": "r²SCAN+rVV10 without spin–orbit coupling or phonons, as the bare bands' conductivity masses, averaged over each edge's carriers at 300 K", "program": "The DFT code and BoltzTraP2 26.3.1", "known_error": "We have no test on bands as narrow as its holes', whose masses depend strongly on the functional, and whose real carriers often hop as small polarons, while in our tests the electrons' masses of 12 semiconductors were 8% off HSE06's."}, "notes": ["A carrier's mass is the harmonic mean over directions.", "The distance to the next band is the least at one k-point, among the states within 0.1 eV of the edge.", "Coordinates of k are in the reciprocal axes of the conventional cell.", "The remaining notes are on the crystal's structure and ground state.", "The gap in r²SCAN+rVV10 is typically 20 to 30% too narrow, by our tests."], "values": {"electron_mass_mₑ": 1.5, "electron_masses_by_direction_mₑ": {"in the ab plane": 1.1, "along c": 4.2}, "electron_density_of_states_mass_mₑ": 2.5, "effective_density_of_conduction_states_at_300_K_per_cm3": 1e+20, "conduction_bottom_at": "K", "distance_to_the_next_conduction_band_eV": 0.0, "hole_mass_mₑ": 5.8, "hole_masses_by_direction_mₑ": {"in the ab plane": 19, "along c": 2.5}, "hole_density_of_states_mass_mₑ": 14, "effective_density_of_valence_states_at_300_K_per_cm3": 1.3e+21, "valence_top_at": "near k = (0, 0, 0.39)", "distance_to_the_next_valence_band_eV": 0.0}, "structure": {"cell": {"a": 6.52, "c": 7.823}, "sites": [["Cs", "1a", 0, 0, 0], ["Cs", "2d", "1/3", "2/3", 0.3565], ["K", "1b", 0, 0, 0.5], ["Te", "2d", "1/3", "2/3", 0.8233], ["O", "6i", 0.1869, 0.8131, 0.7155]], "relaxed_in": "r²SCAN+rVV10", "starting_structure": "a calculated one, made by putting other elements into a structure from the Materials Project or the Crystallography Open Database and relaxing it with the learned potential PET-OMat"}, "ground_state": {"method": "r²SCAN+rVV10", "program": "dft", "energy_above_hull_meV_per_atom": 0, "magnetic_order": "none"}, "notes_on_the_results": {"notes": ["The remaining notes are on the crystal's structure and ground state.", "The crystal's relaxation began in space group C2/m with 12 atoms in the primitive cell, and ended within 0.03 Å of the higher symmetry of space group P-3m1."]}, "run_times": {"this_property": ["r²SCAN+rVV10 single point with band energies, 5 runs (12 atoms, 36 k-points): from 5 s (bands at 53 k-points) to 16 s (bands at 320 k-points) on 16 vCPUs (AMD EPYC), summing to 58 s.", "r²SCAN+rVV10 single point with band energies (12 atoms, 36 k-points, bands at 1 k-point): 11 s on 4 vCPUs (AMD EPYC).", "BoltzTraP2, band interpolation and Boltzmann transport (12 atoms, 8 bands, 564 irreducible k-points): 6 s on 4 vCPUs (Intel Xeon).", "Together these used 17 vCPU-minutes."]}}